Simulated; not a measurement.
{"formula": "Mg(OH)2", "space_group": "P-3m1", "property": "relaxed structure and ground state", "method": {"name": "vdW-DF3-opt2", "program": "VASP 6.6.1", "in_general": "The crystal is relaxed with density functional theory in VASP, a plane-wave PAW code, using vdW-DF3-opt2, a nonlocal van der Waals functional, with spin. DFT starts from a learned potential's guess (PET-MAD or PET-OMat) where that lies near the starting structure, and from the starting structure too where the guess goes far. A few collinear magnetic orders are tried wherever a moment survives, and the relaxation keeps the starting symmetry unless such an order lowers it. All this is at 0 K, for perfectly ordered crystals, without zero-point energy, spin–orbit coupling or a Hubbard U. VASP gives the energies, forces and stresses, and our own optimiser moves the atoms and the cell, with the stress corrected for the finite cutoff."}, "values": {"volume_Å3_per_atom": 8.03, "density_g_per_cm3": 2.41, "formation_energy_eV_per_atom": -1.848, "band_gap_eV": 4.4, "least_direct_gap_eV": 4.4, "magnetic_order": "none"}, "structure": {"cell": {"a": 3.158, "c": 4.646}, "sites": [["Mg", "1a", 0, 0, 0], ["O", "2d", "1/3", "2/3", 0.2239], ["H", "2d", "1/3", "2/3", 0.4332]], "relaxed_in": "vdW-DF3-opt2", "starting_structure": "a measured one from the Crystallography Open Database", "before_relaxation": {"space_group": "P-3m1", "cell": {"a": 3.142, "c": 4.766}, "sites": [["Mg", "1a", 0, 0, 0], ["O", "2d", "1/3", "2/3", 0.2216], ["H", "2d", "1/3", "2/3", 0.4303]]}}, "measured": ["Measured at an unlisted temperature: a = 3.142 Å and c = 4.766 Å (Neues Jahrbuch für Mineralogie. Monatshefte, page 137, 1967; COD 1000054). The relaxed volume is 1.5% smaller. In the measured cell, the relaxed fractional coordinates put every atom within 0.02 Å of its measured place."], "notes_on_the_results": {"notes": ["Relaxed Mg(OH)₂: space group P-3m1, 5 atoms in the primitive cell, 8.03 Å³ per atom, 2.41 g/cm³", "Neighbours: Mg has 6 O at 2.10 Å [MgO₆ octahedron, angles 82 to 98°]. O has 1 H at 0.97 Å and 3 Mg at 2.10 Å. H has 1 O at 0.97 Å, and faces 3 O at 2.42 Å (O–H···O 131°). The shortest Mg–Mg distance is 3.16 Å.", "The strongest bonds, judged by their lengths, form layers, and the shortest contact between those is H–H at 1.93 Å. Between atoms other than H it is O–O at 3.15 Å.", "Formation energy: −1.848 eV per atom, from hcp Mg (space group P6_3/mmc), O₂ molecules and H₂ molecules.", "Magnetism: no moments survive from a start with parallel spins.", "Band gap (vdW-DF3-opt2): 4.40 eV, direct, at Γ."]}, "run_times": {"this_calculation": ["VASP, vdW-DF3-opt2 single point (5 atoms, 144 k-points, spin-polarised, light settings): 11 s on 16 vCPUs (AMD EPYC).", "The learned potential PET-OMat, finite-difference Hessian to precondition DFT's relaxation, 2 runs (5 atoms): 9 s each on 4 vCPUs (AMD EPYC).", "VASP, vdW-DF3-opt2 relaxation, 2 runs (5 atoms): 36 s (144 k-points, 4 steps) and 65 s (700 k-points, 3 steps) on 16 vCPUs (AMD EPYC).", "VASP, vdW-DF3-opt2 single point with band energies (5 atoms, 245 k-points, bands at 196 k-points): 24 s on 16 vCPUs (AMD EPYC).", "Together these used 37 vCPU-minutes."]}}